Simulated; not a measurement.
{"formula": "Co3Pt", "space_group": "I4/mmm", "property": "electric field gradients and quadrupole couplings", "method": {"name": "r²SCAN", "program": "our DFT code", "known_error": "In our tests on 74 crystals, none a known magnet or with a U, 83 quadrupole couplings lay typically 10% from the measured ones, but small ones can be far off, and in four salts with nearly degenerate d orbitals Fe's Mössbauer splittings were mostly 1.6 to 3 times too large."}, "notes": ["The gradients are for atoms at rest. Vzz is the tensor's principal value of largest size. A coupling is the size of eQVzz/h, for the isotope's tabulated quadrupole moment Q (Stone, IAEA, INDC(NDS)-0833, 2021). A site's number counts its element's sites in the structure's order. The gradients are calculated with harder PAW data than usual, which can change the gradients at elements other than Pt by about a tenth.", "Spin–orbit coupling is left out, which can move the gradients at and beside Pt. In our tests it moved some heavy elements' by next to nothing, and Bi's in Bi₂Se₃ by over half.", "The gradient at Pt is what is left of large parts that cancel. In our repeats of gradients over 0.3 × 10²¹ V/m² that passed our other checks, our DFT code's and VASP's sizes differed by over a quarter at 3 of 36 sites of Pd and 12 of 55 of Pt.", "The gradients are those of the magnetic state, whose order, uneven filling of the orbitals or slight distortion can give a site a gradient or an asymmetry that the structure's symmetry forbids. Where it makes a site's atoms differ, the largest is given. An NQR line leaves out the hyperfine field of that order, which would split it.", "The remaining notes are on the crystal's structure and ground state.", "r²SCAN puts the magnetic metals Cr, Fe and Co too low in energy beside many of their compounds, so one that has been made can seem unstable, most of all where that element is among its competing phases.", "r²SCAN can give a metal moments that are too large, or that the real one lacks, and can choose the wrong order."], "caution": "The crystal's structure or ground state is in some doubt; see the notes after the results.", "values": {"sites": {"Co1": {"Vzz_1e21_V_per_m2": null}, "Co2": {"Vzz_1e21_V_per_m2": null}, "Co3": {"Vzz_1e21_V_per_m2": 1.91, "asymmetry": 0.0, "isotope": "59Co", "quadrupole_coupling_size_MHz": 19.4, "highest_NQR_line_MHz": 4.15}}}, "structure": {"cell": {"a": 3.665, "c": 14.466}, "sites": [["Co", "4c", 0, 0.5, 0], ["Co", "4d", 0, 0.5, 0.25], ["Co", "4e", 0, 0, 0.1245], ["Pt", "4e", 0, 0, 0.3746]], "relaxed_in": "r²SCAN", "starting_structure": "a calculated one from the Alexandria database"}, "ground_state": {"method": "r²SCAN", "program": "our DFT code", "energy_above_hull_meV_per_atom": 45, "magnetic_order": "ferromagnetic"}, "notes_on_the_results": {"notes": ["In 10²¹ V/m², Vzz comes out as +0.17 (asymmetry 0.53) at Co1 and +0.12 (asymmetry 0.00) at Co2. That isn't given as a value, since it changes much with the k-points.", "By Löwdin's projections, Pt's d orbitals hold 9.08 electrons, and dxy + dx²−y² − (dxz + dyz)/2 − dz² is 0.00, with z along the axis of Vzz. These counts move charge from anions to cations, so they compare only between sites with like neighbours, and to about 0.03 electron. A positive imbalance makes Vzz more positive, but uneven p orbitals, which aren't counted, often outweigh it.", "At Co3, a coarser mesh of k-points may change the gradient by up to a quarter, or by 0.04 × 10²¹ V/m² where it is small.", "The remaining notes are on the crystal's structure and ground state.", "The crystal lies 45 meV per atom above another structure of this formula, one from the Materials Project in space group P6_3/mmc."]}, "run_times": {"this_property": ["Our DFT code, r²SCAN single point with electric field gradients, 2 runs (8 atoms, spin-polarised, 800 eV cutoff): 1.7 min (1,944 k-points) and 3.9 min (4,096 k-points) on 16 vCPUs (AMD EPYC).", "Our DFT code, r²SCAN single point (8 atoms, 1,125 k-points, spin-polarised): 2.1 min on 4 vCPUs (AMD EPYC).", "Together these used 99 vCPU-minutes."]}}